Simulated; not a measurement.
{"formula": "IrAs2", "space_group": "P2_1/c", "property": "relaxed structure and ground state", "method": {"name": "r²SCANh", "program": "dft", "in_general": "The crystal is relaxed with density functional theory in a plane-wave PAW code, using r²SCANh, a hybrid of r²SCAN with a tenth of exact exchange, with spin. DFT starts from a learned potential's guess (PET-MAD or PET-OMat) where that lies near the starting structure, and from the starting structure too where the guess goes far. A few collinear magnetic orders are tried wherever a moment survives, and the relaxation keeps the starting symmetry unless such an order lowers it. All this is at 0 K, for perfectly ordered crystals, without zero-point energy, spin–orbit coupling, a Hubbard U or long-range dispersion forces. Here r²SCAN relaxes each crystal first and searches its magnetic orders. r²SCANh then relaxes it again on a coarser k-mesh, and its energy is corrected to the usual mesh by the change that r²SCAN shows between the two. That leaves an error of about 2 meV per atom in an insulator, and up to 20 in a metal. Where both functionals give a crystal no moments and a gap of over 0.15 eV, and r²SCAN shows that the coarser mesh displaces its structure, that is corrected in the same way."}, "structure": {"cell": {"a": 6.066, "b": 6.077, "c": 6.166, "beta": 112.96}, "sites": [["Ir", "4e", 0.2273, 0.0005, 0.2083], ["As", "4e", 0.1618, 0.129, 0.8159], ["As", "4e", 0.3454, 0.6254, 0.1263]], "relaxed_in": "r²SCANh", "starting_structure": "a measured one from the Crystallography Open Database", "before_relaxation": {"space_group": "P2_1/c", "cell": {"a": 6.055, "b": 6.072, "c": 6.159, "beta": 113.2}, "sites": [["Ir", "4e", 0.218, 0, 0.207], ["As", "4e", 0.162, 0.134, 0.818], ["As", "4e", 0.349, 0.625, 0.13]]}}, "values": {"volume_Å3_per_atom": 17.44, "density_g_per_cm3": 10.86, "formation_energy_eV_per_atom": -0.623, "band_gap_eV": 1.38, "least_direct_gap_eV": 1.66, "magnetic_order": "none"}, "measured": ["Measured at an unlisted temperature: a = 6.055 Å, b = 6.072 Å, c = 6.159 Å and β = 113.20° (Acta Chemica Scandinavica, 1971; COD 9009907). The relaxed volume is 0.6% larger. In the measured cell, the relaxed fractional coordinates put every atom within 0.06 Å of its measured place."], "notes_on_the_results": {"notes": ["Relaxed IrAs₂: space group P2_1/c, 12 atoms in the primitive cell, 17.44 Å³ per atom, 10.86 g/cm³", "Neighbours: Ir has 6 As at 2.42 to 2.51 Å and 1 Ir at 2.95 Å [IrAs₆ octahedron, angles 81 to 105°]. As1 has 3 Ir (2 at 2.42 and 1 at 2.44 Å) and 1 As at 2.45 Å. As2 has 1 As at 2.45 Å and 3 Ir (2 at 2.50 and 1 at 2.51 Å).", "Formation energy: −0.623 eV per atom, from fcc Ir (space group Fm-3m) and grey As (space group R-3m).", "Magnetism: no moments. No lower state with moments came from a search in r²SCAN, or from a start with high spins in r²SCANh.", "r²SCAN had relaxed the crystal to 17.64 Å³ per atom.", "Band gap (r²SCANh): 1.38 eV, indirect, from a point near k = (0.43, 0.48, −0.55) to Γ. The least direct gap is 1.66 eV, at a point near k = (0.43, 0.48, −0.55). On this structure r²SCAN's gap is 0.93 eV, from the zone-boundary point k = (0.5, 0, 0) to Γ, and its least direct gap is 1.24 eV. Here k is in the reciprocal axes of the conventional cell."]}, "run_times": {"this_calculation": ["r²SCAN single point, 5 runs (12 atoms): from 17 s (48 k-points, spin-polarised) to 63 s (192 k-points) on 4 vCPUs, summing to 2.5 min.", "r²SCAN relaxation (12 atoms, 96 k-points, 7 steps): 9 s on 16 vCPUs (AMD EPYC).", "r²SCANh single point, 3 runs (12 atoms): from 29 s (40 k-points) to 54 s (40 k-points, spin-polarised) on 16 vCPUs (Intel Xeon), summing to 1.9 min.", "r²SCANh single point (12 atoms, 40 k-points, spin-polarised): 2.5 min on 16 vCPUs (Intel Xeon).", "r²SCANh relaxation (12 atoms, 40 k-points, 6 steps): 62 s on 16 vCPUs (AMD EPYC).", "r²SCAN single point with band energies, 2 runs (12 atoms, 5×5×5 k-mesh): 9 s (bands at 54 k-points) and 15 s (bands at 192 k-points) on 16 vCPUs (Intel Xeon).", "r²SCAN single point with band energies, 4 runs (12 atoms, 5×5×5 k-mesh): from 21 s (bands at 17 k-points) to 26 s (bands at 37 k-points) on 4 vCPUs (Intel Xeon), summing to 96 s.", "r²SCANh single point with band energies (12 atoms, 80 k-points, bands at 6 k-points): 52 s on 16 vCPUs (Intel Xeon).", "Together these used 2.1 vCPU-hours."]}}